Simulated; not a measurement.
{"formula": "YMg5", "space_group": "P6/mmm", "property": "orbital make-up of the electronic states", "method": {"name": "r²SCAN, with Löwdin's projections of the states", "program": "our DFT code", "known_error": "In our tests on 61 crystals, our DFT code and VASP agreed within 0.05 eV on a centre and 1 point on a share nine times in ten, but another choice of orbitals often changes a share by 10 to 60% of itself, and typically moves a centre by 0.1 eV, or by 0.3 for an early metal's d and 0.7 for a metal's p."}, "notes": ["Our DFT code projects the states on free atoms' orbitals, made orthogonal by Löwdin's method, and our own script averages over energy, so counts and shares are approximate.", "A shell's centre is the mean energy of the middle 80% of its filled states, over all its element's atoms, and its marks are the means around their 10% and 90% points. Its count includes its share of the bonds, so a formally empty shell has one too.", "Energies are from the Fermi level, and states are counted down to −17 eV. A shell may have gaps between its marks, so its centre is a mean and needn't be a level. Weight in a distant band can pull a mark far out, and the centre too.", "Densities of states are of both spins, and are converged to about 5%, except beside narrow peaks and in dips. Those at the Fermi level are averaged over about 0.1 eV, so beside a steep edge they take in its tail.", "The d shell of Y is wide enough to take in part of the neighbours' states, so its weight in the filled states and at the Fermi level can be too high."], "caution": "Some of these results are doubtful; see the notes after them.", "values": {"filled_shells": {"Y 4d": {"electrons_per_atom": 2.5, "centre_eV": -1.16, "lower_mark_eV": -3.4, "upper_mark_eV": -0.2}}, "states_at_the_fermi_level_per_eV_per_atom": 0.52, "mean_states_per_eV_per_atom_in_ranges_from_the_fermi_level": {"−1.5 to 0 eV": 0.54, "−0.3 to 0 eV": 0.54, "0 to 0.3 eV": 0.47, "0 to 1.5 eV": 0.61}, "shares_at_the_fermi_level_percent": {"Y 4d": 46, "the rest": 54}, "states_at_the_fermi_level_per_eV_per_atom_of_its_element": {"Y 4d": 1.44}}, "structure": {"cell": {"a": 5.952, "c": 4.893}, "sites": [["Y", "1a", 0, 0, 0], ["Mg", "2c", "1/3", "2/3", 0], ["Mg", "3g", 0.5, 0, 0.5]], "relaxed_in": "r²SCAN", "starting_structure": "a guess, made by putting other elements into another crystal's structure, and relaxing or resizing it with learned potentials"}, "ground_state": {"method": "r²SCAN", "program": "our DFT code", "energy_above_hull_meV_per_atom": 67, "magnetic_order": "none"}, "notes_on_the_results": {"notes": ["Within 1.5 eV of the Fermi level the density of states, per eV and atom and averaged over about 0.1 eV, is highest (0.97) at +1.30 eV. Within 1.5 eV of the Fermi level it is lowest (0.34) at +0.90 eV.", "The rest of the states lies in shells that aren't named, such as most elements' outer s, or in no orbital, as between the atoms. At the Fermi level it is so large that the named shells are a poor description. Most metals' empty p shells aren't projected on, so their neighbours' counts and shares take in part of that weight.", "The remaining notes are on the crystal's structure and ground state.", "Another structure of this formula, one from Alexandria in space group Cmmm, lies 44 meV per atom below the crystal."]}, "run_times": {"this_property": ["Our DFT code, r²SCAN single point with density of states (6 atoms, 7×7×7 k-mesh, 2,366-point k-mesh for the density of states): 41 s on 4 vCPUs (Intel Xeon)."]}}